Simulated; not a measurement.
{"formula": "AgNb3O8", "space_group": "Ibam", "property": "lattice thermal conductivity", "of": {"temperature_K": 600}, "method": {"name": "the phonons' Boltzmann equation with three-phonon, four-phonon and isotope scattering, and wave-like tunnelling between branches, on forces from r²SCAN", "program": "The DFT code, phono3py 4.13 and FourPhonon 1.3, with our own scripts for the force constants", "known_error": "In our tests near 300 K, some in PBEsol, crystals that were too anharmonic for this method or had imaginary modes came out at 0.3 to 4 times the measured value."}, "notes": ["An element's sites are numbered in the order in which the structure lists them.", "Wavevectors q are in the reciprocal axes of the conventional cell.", "The remaining notes are on the crystal's structure and ground state.", "The measured crystal that matches it was made under high pressure, and may be only metastable at normal pressure.", "A real form can lie above another if it is made at high pressure or temperature. DFT can also misrank two forms, as r²SCAN puts rutile above anatase, and hcp Co above bcc.", "r²SCAN puts Cu's and Ag's filled d levels too high, so such a compound's gap is typically 0.8 to 1.5 eV too narrow, and can close."], "caution": "Some of these results are doubtful; see the notes after them.", "values": {"conductivity_W_per_m_K": null}, "structure": {"cell": {"a": 7.396, "b": 10.359, "c": 7.048}, "sites": [["Ag", "4a", 0, 0, 0.25], ["Nb", "4b", 0.5, 0, 0.25], ["Nb", "8j", 0.2453, 0.2338, 0], ["O", "8j", 0.0124, 0.1684, 0], ["O", "8j", 0.1097, 0.5744, 0], ["O", "16k", 0.1924, 0.3581, 0.1994]], "relaxed_in": "r²SCAN", "starting_structure": "a measured one from the Crystallography Open Database"}, "ground_state": {"method": "r²SCAN", "program": "dft", "energy_above_hull_meV_per_atom": 9, "magnetic_order": "none"}, "notes_on_the_results": {"notes": ["The conductivity isn't settled, since at 600 K the calculated widths of its phonons are on average 11.1% of their frequencies, and we trust this perturbation theory only up to 8%. The fitted force constants give no imaginary phonon.", "The solution itself came to 1.78 W/(m K), as a mean over directions. That and the figures below may be far off, and count as no values. In our tests, crystals that were too anharmonic mostly came out at 0.4 to 0.9 times their measured conductivities, but CuI at 4 times. The force constants were fitted to the forces in 58 randomly displaced supercells, with Born charges found by perturbation theory with r²SCAN.", "By direction, the solution came to 1.83 W/(m K) along a, 1.77 along b and 1.75 along c.", "The heat capacity is 3.40 MJ/(m³ K). In displacements as large as classical thermal motion's, the cubic forces are 18% of the harmonic ones. The strongest bonds set that figure, which says little of a loosely held atom. Over all the modes, most of which carry little heat, the phonons' widths are on average 11.1% of their frequencies. Four-phonon collisions make 19% of the scattering of those that carry the heat.", "Half of the heat is carried by phonons below 148 cm⁻¹, and nine tenths below 702, in a spectrum that reaches 855. Half is carried by free paths of over 0.60 nm, in modes that hold 7.2% of the heat capacity. Half is carried by phonons that are faster than 2.3 km/s, and half by those that live longer than 0.23 ps. These medians follow whichever modes still carry the heat, so more scattering can raise them.", "By frequency, in steps of 100 cm⁻¹ from zero, the shares of the heat are 35, 22, 8, 8, 3, 6, 7 and 8%, with 2% above 800. By branch, counted from the lowest at each wavevector, the first 6 carry 9, 14, 5, 1, 1 and 1%, and the other 66 together 69%.", "These are the 8 modes with the largest shares of the heat on this mesh of 250 wavevectors, each with its number of equivalent wavevectors, its frequency, speed and lifetime, and their joint share: branch 2 at q = (1/5, 1/5, 0), ×4, 35 cm⁻¹, 2.9 km/s, 5.0 ps, 2.8%; branch 3 at q = (0, 1/5, 0), ×2, 46 cm⁻¹, 6.6 km/s, 2.5 ps, 2.7%; branch 2 at q = (1/5, 0, 0), ×2, 38 cm⁻¹, 3.8 km/s, 4.1 ps, 2.5%; branch 2 at q = (0, 1/5, 0), ×2, 27 cm⁻¹, 3.4 km/s, 5.5 ps, 1.6%; branch 1 at q = (1/5, 0, 0), ×2, 28 cm⁻¹, 2.9 km/s, 3.7 ps, 1.3%; branch 3 at q = (1/5, 0, 0), ×2, 52 cm⁻¹, 3.9 km/s, 1.7 ps, 1.1%; branch 1 at q = (1/5, 0, 1/5), ×4, 36 cm⁻¹, 3.7 km/s, 1.1 ps, 1.1%; branch 1 at q = (1/5, 1/5, 1/5), ×8, 37 cm⁻¹, 2.5 km/s, 1.2 ps, 0.9%. The modes nearest Γ also stand for the longer waves that the mesh misses, so their shares, and those of the lowest frequencies, depend on the mesh. The four-phonon rates are sampled at random, so the lifetime and share of a mode that is scattered mostly that way can be far off.", "It would be 10% higher without four-phonon scattering, the same with one isotope of each element, and 1% lower by relaxation times, which treat every collision as resisting the flow. Tunnelling between modes gives 65% of it, or 1.2 W/(m K), which is left out of the shares of the heat above. Our own correction for the longest sound waves, which phono3py's mesh samples poorly, gives 2% of the conductivity. In grains of 100 nm, whose walls scatter every phonon, it is 1.77 W/(m K), or 99% as much. Of the heat in those grains, tunnelling aside, half is carried below 158 cm⁻¹ and nine tenths below 706, and the lowest three branches carry 27%. With the bulk crystal's tunnelling, the conductivity within such a grain is 1.80 W/(m K) along a, 1.75 along b and 1.75 along c. Tunnelling isn't calculated again for the mean values without four-phonon scattering, with one isotope of each element and in grains, but is held at 1.2 W/(m K).", "By the fitted force constants, the lowest optical mode at Γ is 63 cm⁻¹, moving the atoms mostly along a, with 98% of its kinetic energy on Ag; and the lowest mode of the waves that double the cell, at q = (0, 1/2, 1/2), is 54 cm⁻¹, with 44% of its kinetic energy on Ag, 43% on Nb (32% on Nb2 and 11% on Nb1) and 14% on O.", "At 600 K its phonons are strongly damped. Heat then also shifts their frequencies, which is left out, and can change the value by a third or more.", "Its harmonic spectrum, by frozen waves, leaves it unsettled whether any mode is imaginary. The lowest came out at 10i cm⁻¹ at q = (0, 0, 1/3).", "The remaining notes are on the crystal's structure and ground state.", "The crystal lies 9 meV per atom above another structure of this formula, one built by analogy with a form of AgTa₃O₈, in space group P2_1/c."]}, "run_times": {"this_property": ["Drawing of randomly displaced supercells: 2 s on 4 vCPUs (AMD EPYC).", "r²SCAN single point, 62 runs: from 17 s (72 atoms, 9 k-points) to 57 s (120 atoms, 12 k-points) on 16 vCPUs (AMD EPYC), summing to 36 min.", "r²SCAN DFPT permittivity and Born charges with their ground state (24 atoms, 72 k-points, further k-points of its own for the field's response): 84 s on 4 vCPUs (Intel Xeon 6975P-C).", "phono3py and FourPhonon, phonon Boltzmann transport with three-phonon scattering and randomly sampled four-phonon processes, after a fit of force constants to given forces (24 atoms, 250 three-phonon q-points): 3.2 min on 16 vCPUs (AMD EPYC).", "Together these used 11 vCPU-hours."]}}